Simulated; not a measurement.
{"formula": "Pb2MgReO6", "space_group": "Fm-3m", "property": "optical response and colour of a metal", "method": {"name": "r²SCAN", "program": "dft", "known_error": "In our tests on 21 metals, its reflectance near 633 nm missed the measured one by 4 percentage points in the median, but by 19 to 28 in copper, TiN and AuAl₂, and in an earlier test by 38 in VN."}, "notes": ["The spectrum is that of independent particles, without local fields or spin–orbit coupling. The free electrons' damping isn't calculated, but taken as 0.1 eV. The transitions between bands are smeared by 0.1 eV, and their lifetimes, which would smooth peaks and dips, are left out.", "A reflectance is a flat surface's at normal incidence, and the colour is that of its mirror reflection in daylight. They and ε are means over polarisations. The film is free-standing and has that mean ε, and the sunlight is AM1.5G. The sphere is far smaller than the wavelength, and a value for a range is a mean over photon energy.", "These are the figures of the magnetic order that is given, and can change much with that order. The plasma energy and colour can be far off if the moments are false.", "The lowest plasmon is taken as the first energy at which ε₁ rises through zero with an ε₂ under 2, or under 5 if that zero is sharp. The strongest peak of energy loss can lie far higher.", "The remaining notes are on the crystal's structure and ground state.", "Without a U, r²SCAN can turn an insulating oxide or halide with moments into a metal.", "The magnetic orders were compared without spin–orbit coupling, which is strong on Re, and can change which is lowest.", "r²SCAN can give a metal moments that are too large, or that the real one lacks, and can choose the wrong order."], "caution": "The crystal's structure or ground state is in some doubt; see the notes after the results.", "structure": {"cell": {"a": 7.947}, "sites": [["Pb", "8c", 0.25, 0.25, 0.25], ["Mg", "4a", 0, 0, 0], ["Re", "4b", 0.5, 0.5, 0.5], ["O", "24e", 0.2596, 0, 0]], "relaxed_in": "r²SCAN", "starting_structure": "a calculated one from the Materials Cloud three-dimensional crystals database, as copied in the data set Massive Atomic Diversity"}, "values": {"unscreened_plasma_energy_of_free_electrons_eV": 2.34, "lowest_plasmon_eV": 0.92, "interband_onset_eV": null, "width_of_clear_window_above_plasmon_eV": 1.95, "reflectance_percent": {"450 nm": 27, "550 nm": 22, "633 nm": 19, "650 nm": 19}, "permittivity_at_633_nm": {"ε1": 6.5, "ε2": 0.11}, "interband_ε2": {"0.5 eV": 0.41, "0.75 eV": 0.0, "1 eV": 0.0, "1.25 eV": 0.0, "1.5 eV": 0.0, "2 eV": 0.04, "3 eV": 3.7, "5 eV": 5.0}, "colour_CIELAB": {"L*": 53, "a*": 0, "b*": -10, "C*": 10}, "sunlight_absorbed_by_an_opaque_piece_percent": 76, "daylight_through_a_10_nm_film_percent": 87, "absorption_of_a_small_sphere_in_water_um2_per_um3": {"400 to 700 nm": 1.1, "700 to 1350 nm": 1.0}, "mean_interband_ε2_from_800_to_2500_nm": 0.03}, "ground_state": {"method": "r²SCAN", "program": "dft", "energy_above_hull_meV_per_atom": 18, "magnetic_order": "ferromagnetic"}, "notes_on_the_results": {"notes": ["With the transitions between bands, the lowest plasmon lies at 0.92 eV, where the mean ε₁ rises through zero and ε₂, with the free electrons' part, is 0.70.", "Up to 8 eV, the mean ε₂ of the transitions between bands has local peaks of 11 at 4.0 eV, 8.4 at 5.6 eV and 6.1 at 6.8 eV. It is already over 1 at 0.3 eV, the lowest energy that is looked at, so no onset is given. But it falls under 1 higher up. Counting only energies below 5 eV, it stays there longest from 0.42 eV, and that stretch ends at 2.86 eV. It stays under 1 from the plasmon up to 2.86 eV, which is a clear window of 1.95 eV.", "Between 0.5 and 5 eV, a small sphere of it in water absorbs with its most prominent peak at 0.75 eV, where its cross-section for each volume is 63 μm² per μm³ and ε is −3.5 + 1.3i. The sphere's plasmon needs ε₁ near −3.5 and a small ε₂.", "The remaining notes are on the crystal's structure and ground state.", "The Re ions lie on a symmetry axis and, by a rough count from the net moment, may have their d level partly filled. Uniform strains that split it led to no clearly lower state, but no run started from a Jahn–Teller distortion that alternates from ion to ion. So r²SCAN could have missed a gap that needs such a distortion, or an order of the orbitals or charges."]}, "run_times": {"this_property": ["r²SCAN single point with independent-particle optics (10 atoms, 1,024 k-points, 46 empty bands, spin-polarised): 7.3 min on 4 vCPUs (AMD EPYC)."]}}